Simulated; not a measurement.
{"defect": "a dangling bond on Si, backed by two Ge and one Si", "passivant": "NH₂", "place": "0.6 Å into the Si₀.₇₅Ge₀.₂₅ from interface 4, the lower (001) face of Si₀.₇₅Ge₀.₂₅ under SiO₂", "stack": "HfO₂/SiO₂ on Si₀.₇₅Ge₀.₂₅(001)", "series": ["one dangling bond's passivants (at H116, a dangling bond on Si, backed by two Ge and one Si) in a stack of HfO₂/SiO₂ on Si₀.₇₅Ge₀.₂₅(001), by the passivant", "NH₂ on the dangling bonds in a stack of HfO₂/SiO₂ on Si₀.₇₅Ge₀.₂₅(001)"], "model": "The clean cell has 289 atoms and is 10.9 × 10.9 Å in the plane. It repeats 16 Å of Si₀.₇₅Ge₀.₂₅, 6 Å of amorphous SiO₂, 10 Å of amorphous HfO₂ and 6 Å of amorphous SiO₂, with no vacuum. The cell is a periodic stack of 16 Å of Si₀.₇₅Ge₀.₂₅(001), at Si's r²SCAN lattice in the plane, and 10 Å of amorphous HfO₂, of about 9.5 g/cm³, with 6 Å of amorphous SiO₂ between them on each side. The alloy is ordered, and its outermost plane on each face is all Si. The channel's two faces have 24 Si–O and 4 Si–H bonds, and 2 Si–Si between their own atoms. The film has just enough oxygen to close every shell. The learned potentials NEP89 and PET-MAD melted the film and cooled it over about 160 ps, with restraints that kept the faces' chosen bonds, the layers and a small dipole, and kept it from crystallising. It was chosen from several such quenches for a clean gap and a weak field in the channel, in r²SCAN, as HfO₂/SiO₂ on Si(001), whose elements were then changed. r²SCAN made and undid 12 defects in it, to let it settle, and relaxed its atoms and its period. A real interface has many local structures, and this is only one model.", "method": "Plane-wave PAW DFT in our DFT code, with waves that fade out about a cutoff of 510 eV and end at 561, the one k-point (¼, ¼, ¼) and 0.01 eV of Gaussian smearing. The meta-GGA r²SCAN and the screened hybrid HSE06 each relaxed all the atoms, at a fixed lattice. The learned potential PET-MAD, which knows no charge, relaxed 11 starts of the bare defect and 60 with the passivant, and proposed their forms. Rough neutral single points, and then the relaxed states' orbitals, suggested which charges could be stable with the Fermi level between about -1.6 and 2.5 eV on HSE06's scale below. No charge past ±4 was tried, nor past ±2 in a cell that differs from the clean one only by an O atom or an added H. r²SCAN relaxed the likeliest forms, and any that were built by rule, with the charge +1, 0 or −1 when bare and 0 with the passivant. In each charge that the passivated one held, it also relaxed any new form among the lowest two that another learned potential found from those forms and 32 or more distortions. For the passivated defect that search had two rounds, whose starts and forms are counted together, repeats included. The second had more and other distortions, and handed up to twice as many forms to r²SCAN. HSE06 relaxed the lowest of them, and further starts. Each charge's lowest state was then solved again with a free spin and a search for lower electronic states. A charge counts only if it stays at the defect, and its periodic images are removed by this study's own solution of Komsa and Pasquarello's model for layered dielectrics. The single points are only of the charges that HSE06 holds. So small a cell can't show a shallow level. A layer's band edges are calculated apart, in the same functional on a k-mesh, and lined up by the potential at its inner atoms. They are the bulk material's, and lack a thin layer's confinement, though a monolayer's are those of the lone sheet. A crystal's have r²SCAN's shift from spin–orbit coupling, which nothing else has, and a glass's lie in the tails of its bands. No energy has vibrations or temperature.", "known_errors": "Against 10 measured activation energies of H₂'s reaction with dangling bonds and of the H's loss, with zero-point terms, HSE06 was 0.35 eV off on average (16% of their size). That missed our marks, but beat predicting no change between like cases. The others' mean misses were: HISS 0.36 eV (17%), r²SCAN 0.39 eV (18%). At the Si and Ge of a channel, its barriers counted from H₂ in the gas were on average 0.33 eV too low (21%), and its energies to free an H atom 0.48 eV too high (18%). Some of the measured barriers count from H₂ dissolved in the oxide, which could move that first error by 0.1 eV (6%) either way. Those are all in Si, SiGe, SiC or SiO₂, and no other material's, passivant's or step's energy was checked. r²SCAN's anharmonic X–H stretches were on average 2.6% from 12 measured ones, some of them on free surfaces. That failed our check, as it did no better between like cases than predicting no change. Against 10 measured levels of dangling bonds at Si and SiC under SiO₂, HSE06 was 0.58 eV off on average (28% of the gap). That failed our check, as it did no better between like cases than predicting no change. On Si its +1/0 levels were on average 0.31 eV too low (28%), and its 0/−1 levels 0.13 eV too high (12%). On SiC those of a C adatom over a second-layer C, which may not be the measured centre, were 2.01 eV too high (62%). Against 46 measured levels of main-group defects in bulk crystals, placed in the middle of such stacks' channels, HSE06 gave a value for 43, and was 0.13 eV off on average (7% of the gap). That missed our marks, but beat predicting no change between like cases. Against 24 measured levels of transition metals placed likewise, HSE06 was 0.18 eV off on average (13% of the gap). That passed our check. Against 9 measured levels in insulators, which are less surely assigned, HSE06 gave a value for 7, and was 0.54 eV off on average (8% of the insulator's calculated gap), mostly too low. That missed our marks, but beat predicting no change between like cases. Against 36 measured valence offsets at insulators, HSE06 was 0.73 eV off on average (36% of their size), mostly too low. That missed our marks, but beat predicting no change between like cases. HSE06's isotropic hyperfine couplings were a median of 22% from 9 measured ones. That missed our marks, but beat predicting no change between like cases. This stack's HSE06 barrier for holes from amorphous HfO₂ into amorphous SiO₂, as a mean over its interfaces, is 0.54 eV (53%) under the median of 2 laboratories' measurements. A 4×4 k-mesh moved r²SCAN's formation energies of seven defects by up to 0.03 eV (about 1%) in a stack on Si that is 12 Å wide, and a Si vacancy's by 0.18 eV (about 5%) in one of 11 Å. The search for forms had one round unless the method says two, and it can miss a lower one, above all in a glass. After one round, a harder search put some charge over 0.1 eV lower in r²SCAN in 18 of 70 random defects, by 0.55 eV on average (19% of those formation energies) and up to 1.3. After two, a third round did so in 8 of 50 others, by 0.47 eV on average (23% of those formation energies) and up to 1.0. A state with fewer than two unpaired electrons had our DFT code's light search for lower electronic states, and its standard one lowered none of 180 such states. In 139 defects, VASP's r²SCAN levels on the same structures differed by 0.02 eV on average (0.8% of the first layer's HSE06 gap). In 73 cases drawn at random, a wider search from another seed found a passivated form over 0.1 eV lower in r²SCAN for 21, by up to 3.44 eV (74% of its binding energy). In 69 cases, VASP's r²SCAN binding energy on the same structures differed by 0.03 eV on average (0.5%).", "notes": ["The stack was built round an H atom at this site, so a larger passivant may have less room than one that was there as the insulator grew.", "In each charge the search preferred forms in which the passivant stays as a cap on that atom. One with other bonds can be lower.", "In HSE06 the passivant isn't only a cap, as it also bonds to other atoms: in charge 0, Si131. Such a charge's energies aren't those of one bond.", "Bare: At a level outside the gap of Si₀.₇₅Ge₀.₂₅, one of the two charges would in time give its carrier to those bands. It stays at the defect here, since this thin cell's gap is wider or its own atoms hold it.", "With the passivant: No other charge was run, as no form had an orbital at the defect that could take one in that range. This cell can't show a shallow level.", "With the passivant: The defect may have further levels in its own layer's wider gap, since a charge whose orbital lies in the bands of Si₀.₇₅Ge₀.₂₅ can't be kept on it here.", "With the passivant: In charge 0 it lies 0.6 Å into the amorphous SiO₂ from interface 4, the lower (001) face of Si₀.₇₅Ge₀.₂₅ under SiO₂."], "conventions": "Edges, levels and orbitals count from each functional's own valence edge of Si₀.₇₅Ge₀.₂₅, where that layer comes nearest to the bare defect. A built-in field makes that edge vary with depth, which moves any energy that changes the charge. A binding energy is what it takes to remove the passivant, and a reaction energy is negative where passivation gives energy off. An energy at an edge or at mid-gap has the Fermi level there in Si₀.₇₅Ge₀.₂₅, and each defect in its lowest held charge. Atoms keep their numbers in the clean stack, added ones follow those, and z runs across the layers. Each near atom is at its periodic image nearest the defect, so a bond may cross the cell's edge. An IAO charge is an atom's charge in our DFT code's intrinsic atomic orbitals.", "band_edges_eV": {"HSE06": {"Si₀.₇₅Ge₀.₂₅": {"valence": 0.0, "conduction": 0.91}, "amorphous HfO₂": {"valence": -3.5, "conduction": 2.05}, "amorphous SiO₂": {"valence": -4.07, "conduction": 3.4}}, "HISS": {"Si₀.₇₅Ge₀.₂₅": {"valence": 0.0, "conduction": 1.17}, "amorphous HfO₂": {"valence": -3.94, "conduction": 2.42}, "amorphous SiO₂": {"valence": -4.61, "conduction": 3.93}}, "TASK": {"Si₀.₇₅Ge₀.₂₅": {"valence": 0.0, "conduction": 0.84}, "amorphous HfO₂": {"valence": -3.25, "conduction": 2.07}, "amorphous SiO₂": {"valence": -3.86, "conduction": 4.64}}, "r²SCAN": {"Si₀.₇₅Ge₀.₂₅": {"valence": 0.0, "conduction": 0.57}, "amorphous HfO₂": {"valence": -2.99, "conduction": 1.46}, "amorphous SiO₂": {"valence": -3.46, "conduction": 2.9}}, "G₀W₀ from HSE06, in the bulk crystal, on HSE06's scale, with no like correction to the defect's levels": {"known_error": "G₀W₀'s edges aren't shown to be better than the hybrids'. It has no vertex terms or vibrations, its gap of Si is 1.41 eV, or 26% over the 1.12 measured at room temperature, and a start from r²SCAN made seven crystals' gaps 6 to 15% narrower.", "Si₀.₇₅Ge₀.₂₅": {"valence": -0.55, "conduction": 0.63}}}, "binding_energy_eV": {"against a free NH₂ radical": {"with both in charge 0": {"HSE06": 3.22, "HISS": 3.25, "r²SCAN": 3.26}, "at the valence edge": {"HSE06": 3.22, "HISS": 3.25, "r²SCAN": 3.26}, "at mid-gap": {"HSE06": 3.22, "HISS": 3.25, "r²SCAN": 3.25}, "at the conduction edge": {"HSE06": 2.79, "HISS": 2.88, "r²SCAN": 2.97}}}, "reaction_energy_at_mid-gap_eV": {"exchanging atoms with N₂ molecules and H₂ molecules": {"HSE06": -1.74, "HISS": -1.89, "r²SCAN": -1.77}, "from NH₃, giving off 1/2 H₂": {"HSE06": -0.62, "HISS": -0.67, "r²SCAN": -0.78}}, "effect on the gap of Si₀.₇₅Ge₀.₂₅": {"bare, it has a deep level in the gap; with the passivant, it is neutral across the gap": ["HSE06", "HISS", "r²SCAN"]}, "lowest_held_charges_as_the_Fermi_level_rises_through_that_gap": {"bare": {"HSE06": ["0", "−1"], "HISS": ["0", "−1"], "TASK": ["0", "−1"], "r²SCAN": ["0", "−1"]}, "passivated": {"HSE06": ["0"], "HISS": ["0"], "r²SCAN": ["0"]}}, "charge_transition_levels_eV": {"bare": {"+1/0": {"HSE06": -0.3, "HISS": -0.25, "TASK": -0.45}, "0/−1": {"HSE06": 0.49, "HISS": 0.81, "TASK": 0.43, "r²SCAN": 0.28}}, "passivated": "No deep level was found."}, "agreement_of_the_functionals": {"spread_of_the_binding_energy_at_mid-gap": "0.03 eV, or 1% of HSE06's binding energy", "all_give_the_reaction_with_the_elements_one_sign": true, "all_give_one_effect_on_the_gap": true}, "bare_at_mid-gap_in_HSE06": [{"charge": "0", "net_spin_moment_mu_B": 1, "atoms": [{"atom": "Si6", "bonds_angstrom": {"Ge16": 2.363, "Ge9": 2.365, "Si5": 2.393}, "bond_angles_degrees": [103.6, 106.4, 109.9], "iao_charge": -0.01, "iao_charge_in_the_clean_stack": 0.11}], "largest_move_of_a_host_atom_angstrom": {"within 5 Å": 0.12, "beyond": 0.08}, "hirshfeld_spins": {"Si6": 0.55}, "hyperfine_couplings_MHz": [{"atom": "Si6", "isotope": "Si-29", "isotropic": -297.1, "principal_values": [-434.2, -229.7, -227.4]}, {"atom": "Si21", "isotope": "Si-29", "isotropic": -46.2, "principal_values": [-53.0, -43.4, -42.1]}, {"atom": "Si22", "isotope": "Si-29", "isotropic": -39.2, "principal_values": [-46.0, -36.2, -35.3]}, {"atom": "Si5", "isotope": "Si-29", "isotropic": -11.0, "principal_values": [-23.6, -5.5, -3.7]}], "localised_orbitals": [{"eV": -0.62, "spin": "up", "filling": 1.0, "share_on_the_near_atoms": 0.65, "largest_shares": {"Si6": 0.32, "Ge16": 0.05, "Si21": 0.05}}, {"eV": 0.89, "spin": "down", "filling": 0.0, "share_on_the_near_atoms": 0.74, "largest_shares": {"Si6": 0.39, "Si5": 0.07}}], "included_correction_for_periodic_images_eV": 0.0}], "passivated_in_HSE06": [{"charge": "0", "net_spin_moment_mu_B": 0, "atoms": [{"atom": "N290", "bonds_angstrom": {"H292": 1.014, "H291": 1.014, "Si6": 1.811, "Si131": 2.117}, "bond_angles_degrees": [100.7, 103.2, 104.8, 107.3, 108.6, 129.4], "iao_charge": -0.8}, {"atom": "H291", "bonds_angstrom": {"N290": 1.014}, "iao_charge": 0.32}, {"atom": "H292", "bonds_angstrom": {"N290": 1.014}, "iao_charge": 0.32}, {"atom": "Si6", "bonds_angstrom": {"N290": 1.811, "Ge16": 2.365, "Ge9": 2.376, "Si5": 2.417}, "bond_angles_degrees": [104.2, 104.8, 106.1, 109.2, 111.3, 120.1], "iao_charge": 0.4, "iao_charge_in_the_clean_stack": 0.11}], "new_bonds_angstrom": {"Si6–N290": 1.81, "Si131–N290": 2.12, "N290–H291": 1.01, "N290–H292": 1.01}, "largest_move_of_a_host_atom_angstrom": {"within 5 Å": 0.3, "beyond": 0.1}, "included_correction_for_periodic_images_eV": -0.02, "near_atoms_angstrom": {"N290": [-0.07, -0.06, -0.39], "H291": [-0.26, 0.93, -0.36], "H292": [0.94, -0.1, -0.43], "Si6": [-0.61, -0.78, 1.18], "Si131": [-0.7, -0.51, -2.36], "O213": [-1.27, 1.04, -2.27], "O276": [0.86, -1.22, -2.39], "Ge16": [-1.44, 1.03, 2.47], "O161": [-1.93, -1.47, -1.91], "Ge9": [1.22, -1.6, 2.44], "O111": [1.98, -2.74, -0.42], "O113": [2.9, 1.91, -0.4], "O180": [0.98, 2.97, -1.59], "O117": [-2.87, 1.99, -0.36], "Si243": [2.13, -2.13, -1.92], "Si5": [-2.23, -2.57, 1.2], "Si257": [-2.37, 2.15, -1.9], "Si7": [-2.51, 2.63, 1.1], "Si203": [2.51, 2.48, -1.88], "O157": [2.53, 1.21, -2.87], "O108": [-1.38, 3.76, 0.86], "O177": [-1.59, 3.56, -2.04], "O194": [3.65, -1.54, -1.98]}}], "hydrogen's_vibrations_in_r²SCAN": {"charge": "0", "stretches_with_only_that_bond's_atoms_moving_per_cm": [{"bond": "N290–H292", "length_angstrom": 1.016, "with_H": {"harmonic": 3489, "anharmonic_fundamental": 3342}, "with_D": {"harmonic": 2549, "anharmonic_fundamental": 2471}}]}, "higher_forms_with_the_passivant": {"charge 0": {"r²SCAN": [{"eV_higher": 0.05, "net_spin_moment_mu_B": 0, "new_bonds_angstrom": {"Si6–N290": 1.72, "N290–H291": 1.01, "N290–H292": 1.01}}]}}, "run_times": ["r²SCAN relaxation in our DFT code, 12 runs (288 to 291 atoms): 196 to 1,032 s each on 16 vCPUs (AMD EPYC, Intel Xeon).", "search of the defect's forms with the learned potential PET-MAD, 3 runs (288 to 291 atoms): 180 to 716 s each on 16 vCPUs (AMD EPYC).", "r²SCAN single point with a search for lower states in our DFT code, 7 runs (288 to 291 atoms): 196 to 568 s each on 32 vCPUs (AMD EPYC, Intel Xeon).", "r²SCAN rough single points on the proposed forms in our DFT code, 3 runs (288 to 291 atoms): 126 to 353 s each on 16 vCPUs (AMD EPYC, Intel Xeon).", "r²SCAN relaxation in our DFT code, 3 runs (288 atoms): 170 to 208 s each on 32 vCPUs (AMD EPYC).", "HSE06 relaxation in our DFT code (289 atoms): 642 s on 32 vCPUs (AMD EPYC).", "HSE06 single point with a search for lower states in our DFT code, 4 runs (288 to 289 atoms): 74 to 87 s each on one H200.", "HSE06 relaxation in our DFT code, 2 runs (288 atoms): 27 to 47 s each on one H200.", "HSE06 relaxation in our DFT code, 3 runs (288 to 291 atoms): 36 to 46 s each on one H100.", "HISS single point with a search for lower states in our DFT code, 3 runs (288 atoms): 84 to 104 s each on one H200.", "HISS single point with a search for lower states in our DFT code, 2 runs (289 to 291 atoms): 105 to 113 s each on one H100.", "TASK single point with a search for lower states in our DFT code, 4 runs (288 to 289 atoms): 206 to 634 s each on 32 vCPUs (AMD EPYC).", "relaxations with a learned potential, and not DFT, 2 runs (291 atoms): 11 to 17 s each on one shared H100.", "HSE06 single point with a search for lower states in our DFT code (291 atoms): 84 s on one H100.", "r²SCAN displacements of hydrogen in our DFT code (291 atoms): 925 s on 16 vCPUs (Intel Xeon)."]}